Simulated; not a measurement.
{"formula": "LaZnFeTiO6", "space_group": "Pc", "property": "altermagnetism and spin splitting", "method": {"name": "r²SCAN+U (U = 2.5 eV on Fe and 1.4 eV on Ti)", "program": "dft", "known_error": "Its classing of a given order agreed with a second analysis for all 137 antiferromagnets in our tests, and r²SCAN overstated the largest splitting by 40% in the one metal that we set against photoemission (Yang et al., arXiv:2405.12575)."}, "notes": ["These values belong to the calculated collinear order, which may well not be the real one, and another order would have others.", "In the calculated order, spins are opposed in all of the Fe–Fe pairs at 5.12 Å and in none at 5.35 Å. The real crystal's pattern can be another.", "The remaining notes are on the crystal's structure and ground state.", "In our tests on oxides, the gap in r²SCAN with a U missed measured ones by 0.5 eV on average, and was about as often too wide as too narrow.", "r²SCAN+U can choose the wrong magnetic order, or give one to a crystal that really has none."], "structure": {"cell": {"a": 5.349, "b": 6.135, "c": 9.103, "beta": 125.83}, "sites": [["La", "2a", 0, 0.1555, 0], ["Zn", "2a", 0.4987, 0.1451, 0.5007], ["Fe", "2a", 0.2414, 0.3099, 0.7408], ["Ti", "2a", 0.7511, 0.3116, 0.257], ["O", "2a", 0.062, 0.103, 0.3028], ["O", "2a", 0.3726, 0.4262, 0.2063], ["O", "2a", 0.4665, 0.0941, 0.7006], ["O", "2a", 0.533, 0.2306, 0.0038], ["O", "2a", 0.8448, 0.2255, 0.498], ["O", "2a", 0.95, 0.4395, 0.7909]], "relaxed_in": "r²SCAN+U (U = 2.5 eV on Fe and 1.4 eV on Ti)", "starting_structure": "a calculated one from the Alexandria database"}, "values": {"is_altermagnet": true, "largest_spin_moment_within_a_sphere_μB": 3.82, "wave_type": "d", "mean_splitting_in_the_top_1_eV_of_filled_states_eV": 0.023, "mean_splitting_in_the_bottom_1_eV_of_empty_states_eV": 0.021, "largest_splitting_in_those_filled_states_eV": 0.119, "is_clearly_below_other_sorts_of_order": false, "best_other_order_less_best_altermagnet_meV_per_magnetic_atom": null}, "ground_state": {"method": "r²SCAN+U", "program": "dft", "energy_above_hull_meV_per_atom": 89, "magnetic_order": "antiferromagnetic"}, "notes_on_the_results": {"notes": ["It is an altermagnet, of d-wave type. No translation or inversion takes one spin's atoms to the other's, but a glide reflection does. So the two spins' bands are split, with a sign that changes across two surfaces through Γ. Of the orders that were searched, the best that isn't an altermagnet came out no higher than it. That compares the best order of each sort on the structure and k-points of the search's rougher runs, and so leaves out what each gains by relaxing. An order that alternates from cell to cell is no altermagnet. For each of the 7 distinct ways to double the cell, the one that is most like this order was also run, with no atom moved from this order's own relaxed structure. The lowest of those, which alternates across the (1 0 −1) planes, lies 0.9 meV per Fe higher.", "The splittings leave out spin–orbit coupling, and are between each band and the same band of the other spin at its k-point. A mean splitting is over a mesh of 1,009 k-points that is skewed to keep off the planes where symmetry allows no splitting. The largest splitting found in the top 1 eV of the filled states is 0.12 eV, between −1.00 and −0.88 eV from the valence top, at a point near k = (0.16, 0.27, −0.11). Bands are paired in order of energy, which understates a splitting where they cross. Here k is in the reciprocal axes of the conventional cell."]}, "run_times": {"this_property": ["r²SCAN+U single point with band energies, 2 runs (20 atoms, 144 k-points, bands at 252 k-points, spin-polarised): 87 to 90 s each on 16 vCPUs (AMD EPYC).", "r²SCAN+U single point, 8 runs (spin-polarised): from 23 s to 52 s (both of those: 40 atoms, 48 k-points) on 16 vCPUs (AMD EPYC), summing to 4.6 min.", "Together these used 2.0 vCPU-hours."]}}